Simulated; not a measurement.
{"film": "amorphous Ga₂O₃", "guest": "Os", "charge": "+3", "method": "Plane-wave PAW DFT in our DFT code, at Γ, in fixed periodic cells with one added atom of the guest. Many starts were proposed by a learned potential, and r²SCAN found every structure here, with a cutoff of 330 eV, coarse grids and a held total spin. Energies are single points at those structures, with a free spin and the program's search for lower electronic states, in r²SCAN, r²SCAN+rVV10 and PBEsol at 570 eV, and in HSE06 and DD-PBE0 at 510 eV. (The cutoffs are smooth, and the program's warnings quote their upper ends, 10% higher.) Another method may prefer another site, spin or path than r²SCAN's. DD-PBE0 is PBE0 with 1/ε∞ of exact exchange, here 0.29. A full shell with a wide gap was tested for a magnetic state only in r²SCAN. There is no spin–orbit coupling, and no thermal or zero-point term. A cell's highest filled and lowest empty Kohn–Sham levels are given where they lie at the guest, shifted for its images, which can put them outside the gap.", "cells": "The film is modelled by 6 periodic cells, with no surface, which were chosen from 8 for a low energy and a wide gap. First the learned potential PET-MAD-S 1.6 quenched them from the melt at a median rate of about 50 K/ps, with springs to keep hot anions from pairing. r²SCAN, in an earlier build of our DFT code, then aged each by keeping whichever of over 100 local disturbances lowered it, and r²SCAN+rVV10 relaxed it to zero stress. This record uses 2 of them.", "check_against_measurements": "This film and charge haven't been checked. In the method's main check, which it missed, singly charged ions' barriers in SiO₂ and As₂Se₃ were about a quarter too low. Six looser comparisons were from 56% too low to 31% too high, and four disputed or doubtful measurements were missed by factors of 2 to 9.", "known_errors": "Cells' barriers scatter by a median 21% of their mean. A missed chain leaves a barrier too high, and a missed site too low. Searched twice as hard from another seed, 11 barriers under 2.8 eV moved by a mean of 7% (37% at worst). Higher ones are usually too high: 11 moved by a mean of 12% (39% at worst), mostly downwards. The RPA, at r²SCAN's structures, differed from 113 full shells' barriers by a mean of 4%, and VASP's r²SCAN from 14 barriers by 1%. In cells four times as large, 9 barriers at charge +1 moved by a mean of 1.4%, and 3 other saddles weren't found again. Real films have rarer and deeper traps, and other defects, than a few small cells do.", "film_alone": {"atoms_in_a_cell": {"Ga": 42, "O": 63}, "density_g_per_cm3": 5.33, "r²SCAN_permittivity_at_Γ_as_a_median_of_three_cells": {"static": 11.27, "optical": 3.47}, "gap_at_Γ_eV": {"r²SCAN": 2.6, "r²SCAN+rVV10": 2.55, "PBEsol": 1.95, "HSE06": 3.78, "DD-PBE0": 4.93}}, "definitions": "A cell's barrier is the highest top on the lowest chain of hops found that takes the guest from its lowest site to a site at least 10 Å away, and counts from the lowest site. The search, in r²SCAN, pulled the guest from the low sites in many directions, ran elastic bands between some of them, converged the saddles that mattered, and relaxed to both sides of each. The other methods were run only at the first site and r²SCAN's one or two highest tops, so they can miss their own highest. It's that atom's own barrier, with no field and no other defect. The charge is the whole cell's, and the barrier has no correction for its images. The film's strain energy is that of its atoms as they stand, with the guest taken away, over the untouched film. Its lasting change compares the last site with the first, each emptied and relaxed. Two of the film's atoms count as bonded up to 0.33 Å over their covalent radii's sum, unless both are Si, Ge, B or P and they share two or more N, O or C neighbours. A bond is listed as broken or made only if their distance also changes by over 0.5 Å, and a metal's contacts with metals, Si or Ge aren't listed.", "this_charge's_mean_energy_over_the_stablest_at_mid-gap_eV": {"r²SCAN": 0.0, "HSE06": 0.21}, "methods_spread_percent_of_r²SCAN's": 14, "methods_agree_on_the_cells'_order": true, "rates": {"about": "log₁₀ of the rate a second of such a move, from each method's mean barrier, with an assumed prefactor of 10¹³ a second, no field, and the film and the charge unchanged. An error of 0.2 eV is 1.5 powers of ten at 400 °C.", "100 °C": {"r²SCAN": -45.2, "r²SCAN+rVV10": -44.7, "PBEsol": -42.0, "HSE06": -48.9, "DD-PBE0": -49.9, "r²SCAN's_slowest_and_fastest_cells": [-51.6, -38.7]}, "400 °C": {"r²SCAN": -19.3, "r²SCAN+rVV10": -19.0, "PBEsol": -17.5, "HSE06": -21.3, "DD-PBE0": -21.9, "r²SCAN's_slowest_and_fastest_cells": [-22.8, -15.7]}}, "by_cell": {"cell 1": {"search": "9 paths that a learned potential proposed, 301 pulls and 15 bands met 268 sites and 43 converged saddles, in 17,466 force calls, of which the last 5,170 gained little or nothing.", "r²SCAN": {"first_site": {"film's_bonds_changed": {"broken": {"Ga–O": 8}, "made": {"Ga–O": 5}}, "neighbours_Å": "O 1.99, O 2.03, O 2.05, O 2.07, O 2.24, O 2.25", "guest's_Bader_charge_e": 1.58, "cell's_moment_μB": 1.0, "guest's_Hirshfeld_moment_μB": 0.76, "highest_filled_level": {"over_the_film's_valence_edge_eV": 1.25, "share_on_the_guest": 0.66}, "film's_strain_energy_eV": 4.51, "atoms_within_3.6_Å_of_the_guest_xyz": "O 0.35 -1.88 -0.55; O -1.34 0.08 -1.53; O -0.62 1.87 0.58; O -1.74 -0.64 0.91; O 1.29 0.48 1.77; O 1.94 0.48 -1.04; Ga 1.79 -1.39 -1.68; Ga 1.23 2.32 1.14; Ga -2.35 1.40 1.41; Ga 0.10 -0.06 3.15; Ga -3.07 -0.86 -0.60; Ga -1.54 -2.20 1.93; O 0.81 -0.67 -3.21; Ga -1.03 -0.59 -3.19; O 1.20 3.18 -0.71; Ga 1.91 2.06 -2.09; O -0.09 -1.85 2.98; O -3.34 1.08 -0.21; Ga -0.85 -3.39 -0.84"}, "highest_top": {"distance_from_the_lowest_site_Å": 8.1, "film's_bonds_changed_since_then": {"broken": {"Ga–O": 9}, "made": {"Ga–O": 9}}, "neighbours_Å": "O 1.95, O 1.98, O 2.03, O 2.05, Ga 2.39, O 2.56", "guest's_Bader_charge_e": 1.57, "cell's_moment_μB": 3.0, "guest's_Hirshfeld_moment_μB": 2.16, "highest_filled_level": {"over_the_film's_valence_edge_eV": 0.04, "share_on_the_guest": 0.47}, "lowest_empty_level": {"over_the_film's_valence_edge_eV": 1.03, "share_on_the_guest": 0.64}, "film's_strain_energy_eV": 8.07, "atoms_within_3.6_Å_of_the_guest_xyz": "O 1.65 -0.17 1.02; O -1.18 0.10 -1.59; O 0.99 0.85 -1.54; O -1.62 -1.09 0.61; Ga 0.60 2.16 0.81; O -1.06 0.81 2.18; O 0.44 -2.61 -0.77; Ga -0.66 -2.76 0.71; Ga -0.56 1.90 -2.14; Ga -2.64 -0.93 -1.08; O -0.51 2.93 -0.44; O 0.49 -2.39 2.18; O 2.49 2.19 0.33; Ga 2.20 -1.81 1.73; Ga -2.56 -0.48 2.19; Ga 2.72 1.51 -1.47; Ga -0.42 -2.37 -2.55"}, "hops": [{"top_eV": 3.39, "neighbours_at_the_top_Å": "O 1.93, O 1.95, O 2.05, O 2.05, O 2.66", "next_site_eV": 1.31, "neighbours_there_Å": "O 2.03, O 2.03, O 2.06, O 2.07, O 2.14, O 2.15", "guest_moves_Å": 0.4, "film's_largest_move_Å": 2.2}, {"top_eV": 3.44, "neighbours_at_the_top_Å": "O 2.03, O 2.05, O 2.08, O 2.09, O 2.18", "next_site_eV": 1.4, "neighbours_there_Å": "O 1.98, O 2.00, O 2.04, O 2.10, O 2.13, O 2.26", "guest_moves_Å": 2.0, "film's_largest_move_Å": 3.0, "lesser_sites_passed": 4}, {"top_eV": 3.33, "top_is": "the highest point of a pull or a band, as no saddle converged", "neighbours_at_the_top_Å": "O 1.96, O 1.97, O 1.98, O 2.10, O 2.36, Ga 2.49", "next_site_eV": 0.89, "neighbours_there_Å": "O 2.01, O 2.07, O 2.08, O 2.09, O 2.10, O 2.19", "guest_moves_Å": 1.1, "film's_largest_move_Å": 1.0}, {"top_eV": 4.73, "neighbours_at_the_top_Å": "O 1.93, O 1.95, O 1.98, O 1.99", "next_site_eV": 3.2, "neighbours_there_Å": "O 1.95, O 2.02, O 2.07, O 2.08, O 2.12, O 2.15, Ga 2.59", "guest_moves_Å": 3.0, "film's_largest_move_Å": 0.8, "lesser_sites_passed": 3}, {"top_eV": 4.76, "neighbours_at_the_top_Å": "O 1.86, O 1.86, O 2.00, O 2.09, Ga 2.35", "next_site_eV": 1.93, "neighbours_there_Å": "O 1.95, O 2.01, O 2.10, O 2.11, O 2.12, O 2.14", "guest_moves_Å": 3.7, "film's_largest_move_Å": 0.7, "lesser_sites_passed": 3}, {"top_eV": 4.78, "neighbours_at_the_top_Å": "O 1.95, O 1.98, O 2.03, O 2.05, Ga 2.39, O 2.56", "next_site_eV": 3.62, "neighbours_there_Å": "O 1.95, O 2.00, O 2.08, O 2.10, O 2.11, O 2.19, Ga 2.50", "guest_moves_Å": 4.0, "film's_largest_move_Å": 0.9, "lesser_sites_passed": 7}], "film's_bonds_changed_at_the_end": {"broken": {"Ga–O": 9}, "made": {"Ga–O": 11}}, "lasting_change_in_the_film_eV": -0.71}}, "cell 2": {"search": "310 pulls and 23 bands met 301 sites and 20 converged saddles, in 18,270 force calls, of which the last 2,435 gained little or nothing.", "r²SCAN": {"first_site": {"film's_bonds_changed": {"broken": {"Ga–O": 18}, "made": {"Ga–O": 15}}, "neighbours_Å": "O 1.82, O 1.83, O 1.98, O 2.18, Ga 2.38, O 2.58", "guest's_Bader_charge_e": 1.51, "cell's_moment_μB": 1.0, "guest's_Hirshfeld_moment_μB": 0.63, "highest_filled_level": {"over_the_film's_valence_edge_eV": 0.82, "share_on_the_guest": 0.5}, "film's_strain_energy_eV": 7.66, "atoms_within_3.6_Å_of_the_guest_xyz": "O 1.19 0.88 -1.06; O -0.60 -1.33 1.10; O -1.70 0.91 -0.48; O 1.81 -0.88 0.82; Ga -0.07 -1.60 -1.75; O 0.67 1.97 1.53; Ga 2.06 0.73 1.68; Ga 0.88 -2.20 1.88; Ga -2.73 1.36 1.01; Ga -2.46 0.31 -2.12; O -1.48 -1.07 -2.87; Ga 2.93 1.60 -1.21; O 1.54 -1.74 -2.69"}, "highest_top": {"distance_from_the_lowest_site_Å": 6.4, "film's_bonds_changed_since_then": {"broken": {"Ga–O": 9}, "made": {"Ga–O": 12}}, "neighbours_Å": "O 1.91, O 1.94, O 1.97, O 2.02, Ga 2.52", "guest's_Bader_charge_e": 1.47, "cell's_moment_μB": 1.0, "guest's_Hirshfeld_moment_μB": 0.79, "highest_filled_level": {"over_the_film's_valence_edge_eV": -0.13, "share_on_the_guest": 0.45}, "lowest_empty_level": {"over_the_film's_valence_edge_eV": 1.17, "share_on_the_guest": 0.48}, "film's_strain_energy_eV": 6.3, "atoms_within_3.6_Å_of_the_guest_xyz": "O 1.21 0.26 1.45; O 1.26 -1.40 -0.47; O -0.22 0.83 -1.77; O -1.99 0.28 -0.22; Ga -0.83 -0.66 2.29; Ga -1.77 -0.29 -2.06; Ga 1.12 2.22 1.32; O 0.03 -2.23 2.00; O -1.42 -2.05 -1.87; O -1.33 1.12 2.59; Ga 2.87 -0.90 -1.29; Ga 1.34 -2.92 0.76; O 2.27 2.41 -0.14; O -0.02 3.34 0.39; Ga 3.02 -0.35 1.68; Ga 0.94 3.09 -1.31; Ga 0.98 0.81 -3.35"}, "hops": [{"top_eV": 2.43, "neighbours_at_the_top_Å": "O 1.76, O 1.89, O 2.01, O 2.44, Ga 2.64", "next_site_eV": 1.52, "neighbours_there_Å": "O 1.78, O 2.00, O 2.06, O 2.09, O 2.39, Ga 2.50", "guest_moves_Å": 2.2, "film's_largest_move_Å": 1.0, "lesser_sites_passed": 1}, {"top_eV": 3.17, "top_is": "the highest point of a pull or a band, as no saddle converged", "neighbours_at_the_top_Å": "O 1.89, O 1.96, O 1.96, O 2.40, Ga 2.64", "next_site_eV": 1.74, "neighbours_there_Å": "O 2.01, O 2.04, O 2.08, O 2.10, O 2.13, O 2.31, Ga 2.43", "guest_moves_Å": 3.8, "film's_largest_move_Å": 1.3, "lesser_sites_passed": 2}, {"top_eV": 3.49, "neighbours_at_the_top_Å": "O 1.89, O 1.93, O 1.98, O 2.07", "next_site_eV": 2.12, "neighbours_there_Å": "O 1.96, O 2.05, O 2.09, O 2.10, O 2.14, O 2.16, Ga 2.44", "guest_moves_Å": 2.4, "film's_largest_move_Å": 0.9, "lesser_sites_passed": 1}, {"top_eV": 3.83, "top_is": "the highest point of a pull or a band, as no saddle converged", "neighbours_at_the_top_Å": "O 1.91, O 1.94, O 1.97, O 2.02, Ga 2.52", "next_site_eV": 2.8, "neighbours_there_Å": "O 1.97, O 2.02, O 2.02, O 2.16, O 2.24, O 2.29, Ga 2.66", "guest_moves_Å": 1.4, "film's_largest_move_Å": 0.8}, {"top_eV": 3.79, "top_is": "the highest point of a pull or a band, as no saddle converged", "neighbours_at_the_top_Å": "O 1.83, O 1.89, O 2.02, O 2.15, Ga 2.54", "next_site_eV": 0.58, "neighbours_there_Å": "O 1.73, O 1.89, O 1.91, Ga 2.41, O 2.56, O 2.68", "guest_moves_Å": 2.1, "film's_largest_move_Å": 2.1}, {"top_eV": 2.87, "top_is": "the highest point of a pull or a band, as no saddle converged", "neighbours_at_the_top_Å": "O 1.82, O 1.95, O 1.97, Ga 2.40, O 2.42", "next_site_eV": 1.55, "neighbours_there_Å": "O 1.72, O 1.84, O 2.05, O 2.31, Ga 2.40", "guest_moves_Å": 1.9, "film's_largest_move_Å": 1.4, "lesser_sites_passed": 1}], "film's_bonds_changed_at_the_end": {"broken": {"Ga–O": 9}, "made": {"Ga–O": 7}}, "lasting_change_in_the_film_eV": 1.02}}}, "doubts": ["Some of these results are doubtful; see the notes after them."], "notes_on_the_results": {"doubts": ["At the highest top in cell 1, the state in r²SCAN, r²SCAN+rVV10, HSE06 and DD-PBE0 has a moment of about 3 μB, but the structure was found with 1.", "The highest top in cell 2 is the highest point of a pull or a band, as no saddle converged, so it's rough, and more often too high than too low.", "In cell 2 the guest leaves the film damaged, so a lower way probably exists, which may be a collective one."]}, "run_times": ["further relaxations at one charge, in r²SCAN at the searches' cutoff, in our DFT code, 2 runs (106 atoms): 172 to 187 s each on one H100.", "a stretch of the search for hops, in r²SCAN at the searches' cutoff, in our DFT code, 4 runs (106 atoms): 1,018 to 3,905 s each on one H100.", "searches for saddles and their ends with a learned potential, and not DFT, 4 runs (106 atoms): 309 to 658 s each on one shared H100.", "saddles from proposed paths, in r²SCAN at the searches' cutoff, in our DFT code (106 atoms): 675 s on one H100.", "single points in r²SCAN, with the search for lower states, in our DFT code, 8 runs (105 to 106 atoms): 53 to 1,332 s each on 8 vCPUs (AMD EPYC 9755).", "single points in r²SCAN, then r²SCAN+rVV10, then PBEsol, with the search for lower states, in our DFT code, 6 runs (106 atoms): 225 to 524 s each on 8 vCPUs (AMD EPYC 9755).", "single points in HSE06, then DD-PBE0, with the search for lower states, in our DFT code, 6 runs (106 atoms): 42 to 54 s each on one H100.", "relaxations of the film with the guest taken out, in r²SCAN at the searches' cutoff, in our DFT code, 2 runs (105 atoms): 264 to 555 s each on 4 vCPUs (AMD EPYC 9755).", "bands that could complete a lower chain, in r²SCAN at the searches' cutoff, in our DFT code (106 atoms): 70 s on one H100."]}